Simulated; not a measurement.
{"formula": "Ni2MnS4", "space_group": "Imma", "property": "plasma frequency and Fermi velocity", "method": {"name": "r²SCAN", "program": "The DFT code and BoltzTraP2 26.3.1", "known_error": "In our tests on 28 metals, its plasma frequencies missed the measured ones by 13% in the median and were mostly too high, most of all in the magnets Fe and FeSn, at 1.7 and 2.6 times the measured."}, "notes": ["BoltzTraP2 interpolated the bands from 171 irreducible k-points. The sums over the Fermi surface are at 300 K, without spin–orbit coupling. The plasma frequency is Drude's, unscreened. All electrons are taken to have one mean free path λ, which isn't calculated. Correlations that make electrons heavier are left out.", "These are the figures of the magnetic order that is given, and can change much with that order.", "The remaining notes are on the crystal's structure and ground state.", "Without a U, r²SCAN can turn an insulating sulfide or selenide with moments into a metal, as r²SCAN did GaV₄S₈ in our tests, though most such metals had no gap in HSE06 either.", "r²SCAN can give a metal moments that are too large, or that the real one lacks, and can choose the wrong order."], "structure": {"cell": {"a": 6.762, "b": 6.843, "c": 9.62}, "sites": [["Ni", "4a", 0, 0, 0], ["Ni", "4e", 0, 0.25, 0.6251], ["Mn", "4c", 0.25, 0.25, 0.25], ["S", "8h", 0, 0.0092, 0.2423], ["S", "8i", 0.2339, 0.25, 0.0038]], "relaxed_in": "r²SCAN", "starting_structure": "a calculated one from the Alexandria database"}, "values": {"plasma_frequency_eV": 2.59, "rms_fermi_velocity_1e5_m_per_s": 3.24, "resistivity_times_mean_free_path_1e-16_ohm_m2": 26.9, "lowest_plasma_frequency_eV": 2.48, "highest_plasma_frequency_eV": 2.68, "resistivity_times_mean_free_path_along_best_axis_1e-16_ohm_m2": 24.0, "resistivity_times_mean_free_path_along_worst_axis_1e-16_ohm_m2": 29.3, "spin_polarisation_of_current_percent": 97}, "ground_state": {"method": "r²SCAN", "program": "dft", "energy_above_hull_meV_per_atom": 16, "magnetic_order": "ferrimagnetic"}, "notes_on_the_results": {"notes": ["The plasma frequency is 2.68 eV along a, 2.60 along c and 2.48 along b, with a root mean square of 2.59.", "The resistivity times λ is 24.0 × 10⁻¹⁶ Ω m² along a, 27.9 along c and 29.3 along b, with a harmonic mean of 26.9.", "The mean plasma frequency is 2.57 eV for the majority spin and 0.33 eV for the minority spin, which add in squares. In these sums the two spins have 0.37 and 0.01 states per eV and atom, with root-mean-square velocities of 3.27 and 2.18 × 10⁵ m/s. With one relaxation time, the current's spin polarisation is 97%, in favour of the majority spin."]}, "run_times": {"this_property": ["r²SCAN single point with band energies, 3 runs (14 atoms, 400 k-points, spin-polarised): from 23 s (bands at 64 k-points) to 58 s (bands at 320 k-points) on 16 vCPUs (AMD EPYC), summing to 1.9 min.", "BoltzTraP2, band interpolation and Boltzmann transport, 2 runs (14 atoms): 4 s (13 bands, 64 irreducible k-points) and 4 s (14 bands, 171 irreducible k-points) on 4 vCPUs (Intel Xeon).", "Together these used 31 vCPU-minutes."]}}